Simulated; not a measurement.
{"formula": "CuNiMnO4", "space_group": "Imma", "property": "band gap", "method": {"name": "HSE06, without phonons or spin–orbit coupling", "program": "dft", "known_error": "In our tests on 44 magnetic insulators of 3d metals, HSE06 missed the measured gap, mostly an edge of absorption, by 0.7 eV on average, and was usually too wide."}, "notes": ["The least direct gap is taken within one spin.", "HSE06 can hold up moments and open a false gap in a compound that is really a metal, as many with one d electron or a mixed valence are.", "Coordinates of k are in the reciprocal axes of the conventional cell.", "The remaining notes are on the crystal's structure and ground state.", "r²SCAN binds monovalent Cu in oxides too weakly against divalent Cu and the metal, by about 0.1 eV for each Cu atom in our test against measurement. So it makes Cu₂O unstable against CuO and Cu, though the real one is stable.", "r²SCAN+U can choose the wrong magnetic order, or give one to a crystal that really has none."], "caution": "The crystal's structure or ground state is in some doubt; see the notes after the results.", "values": {"band_gap_eV": 1.16, "gap_type": "indirect", "valence_top_at": "Γ", "conduction_bottom_at": "zone-boundary point k = (0.5, 0.5, 0)", "least_direct_gap_eV": 1.58, "least_direct_gap_at": "zone-boundary point k = (0, 0.5, 0.5)", "sizes_of_the_largest_moments_within_atomic_spheres_μB": {"Mn": 2.71, "Ni": 1.66, "Cu": 0.7}}, "structure": {"cell": {"a": 5.815, "b": 5.729, "c": 8.472}, "sites": [["Cu", "4e", 0, 0.25, 0.6383], ["Ni", "4c", 0.25, 0.25, 0.25], ["Mn", "4a", 0, 0, 0], ["O", "8h", 0, 0.012, 0.2251], ["O", "8i", 0.2219, 0.25, 0.0056]], "relaxed_in": "r²SCAN+U (U = 2.4 eV on Ni and 1.7 eV on Mn)", "starting_structure": "a calculated one, made by putting other elements into a structure from the Materials Project or the Crystallography Open Database and relaxing it with the learned potential PET-OMat"}, "ground_state": {"method": "r²SCAN+U", "program": "dft", "energy_above_hull_meV_per_atom": 50, "band_gap_eV": 0.0, "magnetic_order": "ferrimagnetic"}, "notes_on_the_results": {"notes": ["Both edges belong to the majority spin.", "The structure was relaxed as a metal's, since r²SCAN+U leaves it no gap.", "The remaining notes are on the crystal's structure and ground state.", "The gap depends on the magnetic order: on the k-points of the final runs in r²SCAN+U, an order with opposed spins at +9.2 meV per Cu or Ni or Mn atom has a gap of about 0.4 eV, where the given order has none.", "The crystal comes out as a metal with its U, which suits insulators: a U favours moments, and an order of charges or orbitals that would open a gap can be missed."]}, "run_times": {"this_property": ["HSE06 single point with band energies (14 atoms, 5×5×5 k-mesh, bands at 14 k-points, spin-polarised): 1.8 min on 16 vCPUs (Intel Xeon).", "HSE06 single point with band energies (14 atoms, 5×5×5 k-mesh, bands at 5 k-points, spin-polarised): 46 s on 16 vCPUs (AMD EPYC).", "Together these used 41 vCPU-minutes."]}}